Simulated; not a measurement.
{"molecule": "Pd(OH)", "what": "The cross section and rate for the ionisation of hydroxopalladium by electrons, with its polarisability, in the gas", "formula": "HOPd", "ligands": {"OH": "hydroxo"}, "about": "Each species is calculated as one molecule in vacuum, in its lowest form found. Molecules are chosen to fill series, and some have never been made.", "series": ["The ions of M(OH), in the gas", "The ions of PdX, in the gas"], "method": {"structure": "The lowest form found of the neutral, a doublet, from starts that the learned potential OrbMol-v2 proposed. It was relaxed in ωB97X-D3(BJ), in PySCF.", "cross_section": "The binary-encounter-Bethe (BEB) model of Kim and Rudd (Phys. Rev. A 50, 3954), a formula with no fitted constant, on the binding and kinetic energies of Hartree–Fock orbitals from PySCF 2.15.1. Those are in def2-TZVP. The level with the largest share (99%) of the orbital that ωB97X-D3(BJ)'s ion lacks is moved to ωB97M-V's vertical ionisation energy, as is any that lies above that, and the others keep Hartree–Fock's energies, which are often too deep. The rates depend strongly on those levels, so they're rougher than the peak. It's the total over all the ions that a collision gives, but leaves out excitation followed by autoionisation. Orbitals of like energies are listed together. Atoms beyond Ne have that basis uncontracted, and SBKJC core potentials, after Huo and Kim (Chem. Phys. Lett. 319, 576). Ionisation from those cores is left out.", "on_G₀W₀'s_levels": "The same sum, on ωB97X-D3(BJ)'s orbitals in that basis, with their binding energies from PySCF's G₀W₀ (density-fitted, by analytic continuation), and with no level moved. Each estimates a band of the photoelectron spectrum, without spin–orbit coupling, though beyond about 20 eV a real band often breaks up into satellites. Levels that DFT puts deeper than 40 eV only keep DFT's energies, and are marked so. A level's make-up is Löwdin's, in the free atoms' orbitals. Each spin has levels of its own, which only roughly stand for the ion's multiplets.", "dipole_and_polarisability": "ωB97M-V without its VV10 term, in PySCF, with all electrons in x2c-TZVPPall and diffuse functions. The polarisability is the electronic part alone, from the dipole in small static fields."}, "checks_against_measurements": ["On 1 measured peak cross section of a transition metal's compound, BEB on Hartree–Fock's levels is off by 0.30 Å² (2.0%), but that is too few to judge. BEB on G₀W₀'s levels is off by 9.7%.", "The rates, and the cross sections away from the peak, aren't checked.", "On 23 measured first photoelectron bands of transition metals' compounds (mostly closed shells), G₀W₀ is off by a mean of 0.25 eV (2.6%) and at most 0.7 eV, which passes the limit of 5% that was set beforehand. Their deeper levels aren't checked.", "On 16 measured polarisabilities (of hydrides, halides, three metallocenes and OsO4), ωB97M-V is off by a mean of 0.31 Å³ (3.6%), which passes the limit of 6% that was set beforehand, as do its trends. It had no case like this one, so this counts as unchecked."], "vertical_ionisation_energy_eV": {"ωB97M-V": 9.02, "PBE0-D3(BJ)": 8.93, "r²SCAN-D4": 8.83, "B2GP-PLYP-D3(BJ)": 9.24, "CCSD(T)": 9.1}, "Hartree–Fock_orbitals_[binding_eV,kinetic_eV,electrons]": [[10.0, 65.7, 2, "moved to the ionisation energy"], [10.2, 67.6, 1], [11.0, 66.2, 1], [11.6, 82.5, 2], [12.3, 77.0, 2], [12.6, 82.9, 2], [13.3, 73.6, 1], [13.7, 75.4, 1], [14.2, 72.6, 1], [15.3, 53.7, 1], [16.1, 60.6, 1], [32.6, 72.7, 2], [67.8, 70.4, 3], [69.4, 70.1, 2], [71.0, 70.7, 1], [108.1, 44.6, 2], [556.6, 794.5, 2]], "BEB_cross_section_Å²": {"10 eV": 0.0996, "12 eV": 0.432, "15 eV": 1.38, "20 eV": 3.06, "30 eV": 5.28, "50 eV": 7.19, "70 eV": 7.74, "100 eV": 7.8, "200 eV": 6.63, "500 eV": 4.15, "1000 eV": 2.58}, "its_peak": {"eV": 86, "Å²": 7.84}, "BEB_rate_coefficient_for_Maxwellian_electrons_m³_per_s": {"kT = 2 eV": {"value": 2.5e-16, "with_the_methods'_highest_and_lowest_ionisation_energies": [2.3e-16, 2.6e-16]}, "kT = 3 eV": {"value": 1.8e-15, "with_the_methods'_highest_and_lowest_ionisation_energies": [1.8e-15, 1.9e-15]}, "kT = 5 eV": {"value": 1.1e-14, "with_the_methods'_highest_and_lowest_ionisation_energies": [1.1e-14, 1.2e-14]}, "kT = 10 eV": {"value": 5.5e-14, "with_the_methods'_highest_and_lowest_ionisation_energies": [5.4e-14, 5.6e-14]}}, "on_G₀W₀'s_levels": {"G₀W₀_levels_[binding_eV,kinetic_eV,electrons,make-up]": [[8.9, 74.4, 1, "59% O 2p, 39% Pd 4d"], [9.1, 65.5, 1, "45% O 2p, 41% Pd 4d"], [9.1, 74.3, 1, "61% O 2p, 37% Pd 4d"], [9.8, 80.9, 3, "91% Pd 4d"], [10.4, 81.6, 3, "95% Pd 4d"], [11.0, 64.4, 1, "58% O 2p, 39% Pd 4d"], [11.4, 67.5, 1, "61% Pd 4d, 39% O 2p"], [11.6, 68.5, 1, "63% Pd 4d, 37% O 2p"], [12.2, 69.1, 1, "47% Pd 4d, 47% O 2p"], [14.8, 55.8, 2, "66% O 2p"], [28.5, 73.8, 2, "76% O 2s"], [59.7, 70.7, 5, "100% Pd 4p", "DFT's"], [61.0, 70.9, 1, "99% Pd 4p", "DFT's"], [95.1, 45.3, 2, "100% Pd 4s", "DFT's"], [521.3, 793.9, 2, "100% O 1s", "DFT's"]], "BEB_cross_section_Å²": {"10 eV": 0.158, "12 eV": 0.899, "15 eV": 2.27, "20 eV": 4.27, "30 eV": 6.74, "50 eV": 8.78, "70 eV": 9.33, "100 eV": 9.29, "200 eV": 7.78, "500 eV": 4.82, "1000 eV": 2.98}, "its_peak": {"eV": 82, "Å²": 9.39}, "BEB_rate_coefficient_for_Maxwellian_electrons_m³_per_s": {"kT = 2 eV": 4.2e-16, "kT = 3 eV": 3e-15, "kT = 5 eV": 1.6e-14, "kT = 10 eV": 7.3e-14}, "agreement": "Its first level, at 8.87 eV, is 1% below ωB97M-V's vertical ionisation energy without its spin–orbit shift. Its peak is 20% above that on Hartree–Fock's levels, and its rate at kT = 3 eV is 60% above theirs."}, "in_ωB97M-V": {"dipole_moment_D": 3.87, "mean_polarisability_Å³": 5.06}, "atoms_in_ωB97X-D3(BJ)_Å": "Pd 0.000 0.000 0.000; O -0.909 1.064 -1.355; H -0.299 1.672 -1.783", "run_times": ["ωB97X-D3(BJ) relaxations of a neutral species, with its vibrations, and its single points in four functionals and with spin–orbit coupling, and its ions at that structure, its Hartree–Fock orbitals and its dipole in small fields, in PySCF (3 atoms): 187 s on 4 vCPUs (AMD EPYC).", "ωB97X-D3(BJ) single points of a neutral and its cation, with the neutral's Hartree–Fock orbitals and G0W0 levels, in PySCF (3 atoms): 17 s on 4 vCPUs (AMD EPYC)."]}